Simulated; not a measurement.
{"formula": "TiPd4Au", "space_group": "Cmme", "property": "Bader charges", "method": {"name": "r²SCAN, with Bader's analysis of the density", "program": "our DFT code", "known_error": "In our tests on over 100 crystals, our DFT code's and VASP's mean charges of an element differed by 0.01 e in the median, and by about 0.3 e at most, in perchlorates, where our DFT code's match a calculation with all the electrons."}, "notes": ["Sites are numbered by element in the order of the structure's list, and are given only where an element's atoms differ by 0.05 e or more.", "A Bader charge is not an oxidation state: in a salt it's usually smaller, and in an alloy it also counts how the atoms share the space.", "Our own script averages the atoms' charges, and gives any maximum of the density on a bond between two like atoms of a non-metal or metalloid to those atoms.", "Electrons between the atoms, as in an electride, count as an atom's unless the density has a maximum there.", "The values leave out spin–orbit coupling."], "values": {"mean_charges_e": {"Ti": 1.6, "Pd": -0.27, "Au": -0.51}, "charges_of_unlike_sites_e": {"Pd1": -0.4, "Pd2": -0.19, "Pd3": -0.25}, "mean_basin_volumes_Å3": {"Ti": 9.7, "Pd": 15.9, "Au": 18.3}}, "structure": {"cell": {"a": 5.625, "b": 7.82, "c": 8.337}, "sites": [["Ti", "4g", 0, 0.25, 0.1777], ["Pd", "4a", 0.25, 0, 0], ["Pd", "4g", 0, 0.25, 0.4926], ["Pd", "8l", 0.25, 0, 0.3316], ["Au", "4g", 0, 0.25, 0.8347]], "relaxed_in": "r²SCAN", "starting_structure": "a calculated one from the Alexandria database"}, "ground_state": {"method": "r²SCAN", "program": "our DFT code", "energy_above_hull_meV_per_atom": 50, "magnetic_order": "none"}, "run_times": {"this_property": ["Our DFT code, r²SCAN single point with Bader charges (12 atoms, 500 k-points): 28 s on 16 vCPUs (Intel Xeon)."]}}